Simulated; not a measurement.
{"formula": "HfTi3N4", "space_group": "Pm-3m", "property": "surface energy and work function", "of": {"face": "(1 0 0)", "terminations": ["HfTiN2, with Ti2N2 at 2.16 Å beneath it as cut", "Ti2N2, with HfTiN2 at 2.16 Å beneath it as cut"]}, "method": {"name": "r²SCAN on a slab", "program": "dft", "known_error": "In our r²SCAN tests, work functions were 0.2 eV too low on average and up to 0.7 (37 faces of 16 crystals), and five elements' mean surface energies within 21% of measurement; compounds' are untested."}, "notes": ["The surface stress is rough: in our test on one face of a metal, it went from 0.8 to 1.9 N/m with the mesh and the thickness.", "The cut breaks 21.4 Hf–Ti (3.06 Å), 21.4 Ti–Ti (3.06 Å), 16.0 Ti–N (2.16 Å) and 5.3 Hf–N (2.16 Å) bonds per nm², for the two new faces together.", "The slab's two sides differ, so its energy and stress are their means, and any pair of numbers is in the order of the terminations.", "The slab is bare and stoichiometric. A learned potential (PET-OMat) chose its cut and starting positions, from which r²SCAN relaxed it, with its middle held. A reconstruction may have been missed, and no other thickness was tried.", "The values leave out spin–orbit coupling."], "caution": "The crystal's structure or ground state is in some doubt; see the notes after the results.", "structure": {"cell": {"a": 4.325}, "sites": [["Hf", "1a", 0, 0, 0], ["Ti", "3c", 0, 0.5, 0.5], ["N", "1b", 0.5, 0.5, 0.5], ["N", "3d", 0.5, 0, 0]], "relaxed_in": "r²SCAN", "starting_structure": "an ordered model of a disordered alloy, made by putting other elements into a structure from the Materials Project or the Crystallography Open Database and relaxing it with the learned potential PET-OMat", "slab": {"atoms": 24, "thickness_A": 13.0, "surface_cell": {"a": 4.32, "b": 4.32, "gamma": 90.0}}}, "values": {"mean_surface_energy_J_per_m2": 1.51, "work_function_eV": [2.3, 2.8], "mean_tensile_surface_stress_averaged_over_directions_N_per_m": 3.6, "outer_atoms_move_out_from_slab_middle_A": [{"Hf": -0.06, "Ti": -0.21, "N": 0.04}, {"Ti": -0.14, "N": 0.02}]}, "ground_state": {"method": "r²SCAN", "program": "dft", "energy_above_hull_meV_per_atom": 37, "magnetic_order": "none"}, "notes_on_the_results": {"notes": ["The remaining notes are on the crystal's structure and ground state.", "Another structure of this formula, one from Alexandria in space group Cmmm, lies 6 meV per atom below the crystal."]}, "run_times": {"this_property": ["The learned potential PET-OMat, first guess at the structure, which DFT may not use (8 atoms): 8 s on 4 vCPUs (Intel Xeon).", "The learned potential PET-OMat, screening and relaxations of candidate slabs, 3 runs (at most 112 atoms): from 22 s (1 face) to 54 s (7 faces) on 16 vCPUs (AMD EPYC), summing to 1.9 min.", "r²SCAN relaxation in a fixed cell, 4 runs (cell with vacuum): from 16 s (24 atoms, 81 k-points, 5 steps) to 1.7 min (48 atoms, 36 k-points, 6 steps) on 16 vCPUs (AMD EPYC), summing to 4.1 min.", "r²SCAN single point, 4 runs (cell with vacuum): from 15 s (24 atoms, 169 k-points) to 99 s (48 atoms, 78 k-points) on 16 vCPUs (AMD EPYC), summing to 4.2 min.", "r²SCAN single point, 3 runs (8 atoms): from 16 s (2,535 k-points) to 42 s (2,652 k-points) on 4 vCPUs (AMD EPYC), summing to 96 s.", "Together these used 2.9 vCPU-hours.", "These runs were for 4 cuts of its faces together."]}}